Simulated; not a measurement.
{"material": "amorphous Y₀.₈Be₀.₂O₁.₄ on Si", "family": "amorphous insulators on silicon, germanium and other cubic channels", "design": {"channel": "Si", "host": "Y", "guest": "Be", "share": 0.2, "nitrogen": 0}, "what": "one cell of amorphous Y₀.₈Be₀.₂O₁.₄", "formula": "Be9Y36O63", "method": "Quenched from the melt with the learned potential PET-MAD, which also gave the vibrations, and relaxed with its cell in r²SCAN (our DFT code). The gap with vibrations is from one snapshot, so its difference from the gap at rest is noisy. A gap is at Γ. It passes over one filled level for every 20 anions, and up to as many empty ones that are spread over fewer than ten atoms. The optical permittivity is from r²SCAN in VASP.", "check_against_measurements": {"summary": "This method failed its check, against internal photoemission from one group on 12 channels and photoemission from seven groups on silicon. Between channels, a change in the insulator's conduction edge over the channel's valence edge was 0.68 eV off (root mean square), where 0.5 was allowed and predicting no change gives 0.70. A change of insulator was 0.69 eV off for electrons, against 0.64, and 0.87 for holes, against 0.92. Without silica, both were about twice as far off as predicting no change. Against internal photoemission, the conduction edges of insulators other than silica lay 0.5 eV too low on silicon, on average, and 0.5 eV too high on germanium. Barriers for holes were 0.7 eV too high on average, and Al₂O₃'s and HfO₂'s on silicon 0.9 to 2.3 eV too high. Nine of the alloy channels weren't compared, SiGe among them. The channel's gap, which the barrier for electrons subtracts, is unchecked, as are the density, the permittivity and the bonds.", "properties": {}}, "caveats": ["By our own rule, a cell is partly crystallised if its cations' strongest Bragg peak is over half a perfect crystal's. Glassy ones have 0.15 to 0.4 of it, and some lie between.", "The hybrid's gaps of these glasses can miss those of real films by about 2 eV either way. Silica's is 9.9 eV against a measured 8.9 (Afanas'ev and Stesmans, 2000)."], "quench_ps": 14.4, "partly_crystallised": false, "density_g_cm3": 4.788, "optical_permittivity_zz": 3.699, "gap_ev": {"r2scan": 4.267, "hse06": 5.265, "dielectric_dependent_pbe0": 6.187, "dielectric_dependent_pbe0_with_vibrations": 5.979}, "cations": {"Be": {"anions_around": 3.778, "median_bond_angstrom": 1.627}, "Y": {"anions_around": 6.5, "median_bond_angstrom": 2.301}}, "largest_force_left_ev_angstrom": 0.037, "structure_from_learned_potential": {"lattice_angstrom": [[11.418, 0.0, 0.0], [0.0, 11.418, 0.0], [0.0, 0.0, 11.418]], "sites_fractional": [["Be", 0.3926, 0.1422, 0.5272], ["O", 0.5243, 0.7803, 0.2441], ["O", 0.0218, 0.1864, 0.2555], ["Be", 0.0091, 0.5085, 0.44], ["Y", 0.139, 0.8698, 0.2011], ["O", 0.6961, 0.438, 0.9503], ["O", 0.4196, 0.2683, 0.9499], ["Y", 0.6235, 0.6272, 0.2079], ["O", 0.6459, 0.9896, 0.6663], ["O", 0.4464, 0.502, 0.2071], ["O", 0.2955, 0.4955, 0.9806], ["O", 0.5189, 0.8302, 0.8118], ["O", 0.9437, 0.5085, 0.5644], ["O", 0.3186, 0.3896, 0.4118], ["Y", 0.7092, 0.0755, 0.8381], ["Be", 0.5298, 0.189, 0.951], ["Y", 0.2129, 0.7138, 0.5328], ["O", 0.8602, 0.8042, 0.6027], ["Be", 0.4909, 0.9306, 0.9182], ["Y", 0.6427, 0.1414, 0.547], ["O", 0.7717, 0.8813, 0.8409], ["Be", 0.1001, 0.7007, 0.8275], ["Y", 0.9548, 0.3843, 0.2339], ["Y", 0.4108, 0.0609, 0.1163], ["O", 0.839, 0.3003, 0.0874], ["O", 0.1073, 0.0398, 0.7616], ["O", 0.5172, 0.0682, 0.8881], ["Y", 0.9309, 0.6329, 0.6989], ["O", 0.1359, 0.5671, 0.4372], ["O", 0.2375, 0.6967, 0.1681], ["O", 0.763, 0.3088, 0.5665], ["O", 0.0179, 0.8205, 0.3357], ["Y", 0.1983, 0.2507, 0.3049], ["Y", 0.178, 0.9209, 0.8953], ["O", 0.3513, 0.6982, 0.3961], ["Y", 0.6691, 0.4578, 0.7578], ["O", 0.8428, 0.1376, 0.6849], ["O", 0.4846, 0.4692, 0.806], ["O", 0.3501, 0.1103, 0.6701], ["Y", 0.7686, 0.469, 0.4636], ["Be", 0.5445, 0.4197, 0.2694], ["O", 0.0207, 0.5808, 0.8733], ["Be", 0.7833, 0.2651, 0.6955], ["Y", 0.3983, 0.7727, 0.0906], ["Y", 0.4221, 0.277, 0.745], ["Y", 0.1827, 0.4042, 0.5585], ["O", 0.2853, 0.8939, 0.5531], ["Y", 0.4276, 0.8838, 0.3849], ["O", 0.2171, 0.7201, 0.9018], ["O", 0.3542, 0.9292, 0.9714], ["Y", 0.4948, 0.4519, 0.0137], ["Y", 0.6795, 0.7851, 0.6669], ["Y", 0.4509, 0.9438, 0.6633], ["O", 0.7618, 0.7827, 0.3207], ["Y", 0.9308, 0.9548, 0.7155], ["O", 0.0497, 0.2905, 0.9568], ["O", 0.8559, 0.3526, 0.7788], ["O", 0.2794, 0.1514, 0.4452], ["O", 0.0511, 0.3626, 0.41], ["O", 0.1645, 0.418, 0.1783], ["O", 0.0176, 0.819, 0.831], ["O", 0.5289, 0.6408, 0.0316], ["O", 0.7712, 0.0771, 0.4121], ["O", 0.5591, 0.0534, 0.2346], ["O", 0.9947, 0.0138, 0.5307], ["O", 0.3255, 0.9257, 0.2208], ["O", 0.6374, 0.2109, 0.0257], ["O", 0.5296, 0.7956, 0.5445], ["O", 0.8318, 0.0003, 0.1284], ["O", 0.2776, 0.1893, 0.1439], ["Y", 0.1259, 0.5993, 0.0422], ["O", 0.9509, 0.5322, 0.1089], ["Y", 0.6559, 0.7408, 0.931], ["Y", 0.9579, 0.1381, 0.0776], ["Y", 0.3054, 0.5585, 0.7937], ["O", 0.8098, 0.3145, 0.342], ["O", 0.0235, 0.7613, 0.0922], ["Y", 0.895, 0.4416, 0.9485], ["Y", 0.8727, 0.903, 0.4298], ["O", 0.6607, 0.5768, 0.5981], ["O", 0.5268, 0.2977, 0.3324], ["O", 0.9085, 0.5407, 0.3455], ["O", 0.7563, 0.6356, 0.7988], ["O", 0.6057, 0.5209, 0.3652], ["O", 0.7659, 0.7429, 0.088], ["O", 0.6392, 0.246, 0.7449], ["Y", 0.6755, 0.9088, 0.1908], ["Y", 0.908, 0.691, 0.2285], ["O", 0.1266, 0.6649, 0.6952], ["O", 0.2549, 0.3775, 0.7424], ["Y", 0.9226, 0.2081, 0.4715], ["O", 0.3361, 0.5802, 0.6063], ["Y", 0.0056, 0.2157, 0.7822], ["O", 0.0783, 0.2397, 0.6062], ["Y", 0.4937, 0.6117, 0.5036], ["Y", 0.2777, 0.5448, 0.2902], ["Y", 0.2309, 0.3202, 0.0145], ["Be", 0.4348, 0.317, 0.4287], ["O", 0.4657, 0.2655, 0.5508], ["O", 0.0856, 0.9825, 0.0483], ["O", 0.5637, 0.8918, 0.0319], ["O", 0.4835, 0.0405, 0.4932], ["Be", 0.7049, 0.3367, 0.0488], ["Y", 0.1769, 0.0624, 0.5805], ["O", 0.9041, 0.0696, 0.8968], ["Y", 0.9051, 0.8762, 0.9919], ["Y", 0.6767, 0.2126, 0.2428], ["O", 0.6351, 0.4001, 0.1595]]}, "structure_after_r2scan": {"lattice_angstrom": [[11.418, 0.195, -0.089], [0.195, 11.096, -0.085], [-0.089, -0.085, 11.749]], "sites_fractional": [["Be", 0.3833, 0.1491, 0.5348], ["O", 0.5197, 0.7873, 0.239], ["O", 0.0415, 0.1865, 0.2282], ["Be", 0.0165, 0.5029, 0.4396], ["Y", 0.1312, 0.8811, 0.2005], ["O", 0.692, 0.444, 0.9575], ["O", 0.4145, 0.2612, 0.9542], ["Y", 0.6208, 0.6278, 0.2079], ["O", 0.646, 0.9909, 0.6586], ["O", 0.4488, 0.5039, 0.2091], ["O", 0.2919, 0.491, 0.9815], ["O", 0.5169, 0.8281, 0.8093], ["O", 0.9474, 0.5019, 0.5581], ["O", 0.3312, 0.3929, 0.4029], ["Y", 0.7079, 0.0822, 0.8318], ["Be", 0.5264, 0.1812, 0.9461], ["Y", 0.2151, 0.7069, 0.5426], ["O", 0.8604, 0.7944, 0.6065], ["Be", 0.4861, 0.9331, 0.9123], ["Y", 0.6349, 0.146, 0.5402], ["O", 0.765, 0.881, 0.8406], ["Be", 0.0956, 0.6975, 0.8314], ["Y", 0.9608, 0.3826, 0.2333], ["Y", 0.4161, 0.059, 0.1194], ["O", 0.8363, 0.3033, 0.0908], ["O", 0.1057, 0.0379, 0.7602], ["O", 0.5134, 0.0684, 0.8672], ["Y", 0.9326, 0.6158, 0.701], ["O", 0.1429, 0.56, 0.4432], ["O", 0.2361, 0.7027, 0.169], ["O", 0.765, 0.3076, 0.5615], ["O", 0.0106, 0.8292, 0.3294], ["Y", 0.2047, 0.2508, 0.3021], ["Y", 0.1773, 0.92, 0.8943], ["O", 0.3513, 0.6963, 0.4023], ["Y", 0.6631, 0.4597, 0.7648], ["O", 0.846, 0.1387, 0.6863], ["O", 0.4799, 0.4644, 0.8161], ["O", 0.347, 0.1117, 0.6681], ["Y", 0.7742, 0.4728, 0.4616], ["Be", 0.5477, 0.4173, 0.2725], ["O", 0.0209, 0.5783, 0.8767], ["Be", 0.7816, 0.2685, 0.6892], ["Y", 0.3923, 0.7746, 0.0901], ["Y", 0.425, 0.2713, 0.7509], ["Y", 0.1964, 0.3795, 0.5506], ["O", 0.285, 0.8916, 0.5544], ["Y", 0.4229, 0.8802, 0.3868], ["O", 0.2138, 0.7175, 0.9055], ["O", 0.3526, 0.9343, 0.9702], ["Y", 0.4897, 0.4475, 0.017], ["Y", 0.6812, 0.7819, 0.672], ["Y", 0.4526, 0.9429, 0.6604], ["O", 0.7586, 0.7834, 0.3159], ["Y", 0.9297, 0.9508, 0.7152], ["O", 0.0463, 0.2929, 0.9561], ["O", 0.8506, 0.3621, 0.776], ["O", 0.2618, 0.1737, 0.4655], ["O", 0.0589, 0.3523, 0.4068], ["O", 0.1653, 0.4237, 0.1801], ["O", 0.0142, 0.8194, 0.8351], ["O", 0.5253, 0.6417, 0.0342], ["O", 0.7707, 0.078, 0.4131], ["O", 0.5676, 0.064, 0.2284], ["O", 0.9927, 0.0066, 0.5345], ["O", 0.3197, 0.9355, 0.2248], ["O", 0.6451, 0.2076, 0.996], ["O", 0.533, 0.794, 0.5429], ["O", 0.8303, 0.0045, 0.1246], ["O", 0.2978, 0.2017, 0.1515], ["Y", 0.1255, 0.5997, 0.0446], ["O", 0.9515, 0.5323, 0.1086], ["Y", 0.6507, 0.7385, 0.9325], ["Y", 0.9552, 0.1406, 0.0666], ["Y", 0.2995, 0.5538, 0.7947], ["O", 0.8228, 0.3147, 0.3443], ["O", 0.0199, 0.7652, 0.0948], ["Y", 0.8885, 0.4483, 0.9527], ["Y", 0.8674, 0.8966, 0.4354], ["O", 0.6627, 0.5714, 0.6021], ["O", 0.5487, 0.2997, 0.3524], ["O", 0.9165, 0.5436, 0.3452], ["O", 0.7581, 0.6328, 0.8029], ["O", 0.6117, 0.5266, 0.3617], ["O", 0.764, 0.743, 0.085], ["O", 0.6399, 0.2521, 0.7324], ["Y", 0.6776, 0.9094, 0.1841], ["Y", 0.9081, 0.6938, 0.226], ["O", 0.1245, 0.6612, 0.701], ["O", 0.2565, 0.373, 0.7351], ["Y", 0.9215, 0.208, 0.4832], ["O", 0.3474, 0.5865, 0.6172], ["Y", 0.0036, 0.22, 0.7828], ["O", 0.0708, 0.2405, 0.6123], ["Y", 0.4961, 0.6066, 0.5063], ["Y", 0.2793, 0.549, 0.2922], ["Y", 0.2282, 0.3166, 0.0216], ["Be", 0.4454, 0.3203, 0.4327], ["O", 0.4577, 0.272, 0.5563], ["O", 0.0866, 0.9834, 0.0418], ["O", 0.5599, 0.8989, 0.0283], ["O", 0.4727, 0.0444, 0.4899], ["Be", 0.7032, 0.3312, 0.0462], ["Y", 0.1725, 0.0588, 0.5864], ["O", 0.9022, 0.0691, 0.8923], ["Y", 0.901, 0.8757, 0.9866], ["Y", 0.6938, 0.2104, 0.2497], ["O", 0.6275, 0.3818, 0.1592]]}, "run_times": ["r²SCAN and HSE06 on the channel's crystal in our DFT code (8 atoms): 26 s on 16 vCPUs (Intel Xeon).", "melt, quench and vibrations of the glass with PET-MAD, 6 runs (108 atoms): 1,020 to 1,304 s each on 4 vCPUs (Intel Xeon).", "r²SCAN relaxation of the glass in our DFT code, 6 runs (108 atoms): 261 to 373 s each on 16 vCPUs (Intel Xeon).", "levels of the glass in our DFT code, once with HSE06 and twice with dielectric-dependent PBE0, 6 runs (108 atoms): 363 to 672 s each on 16 vCPUs (AMD EPYC, Intel Xeon).", "melt and quench of the insulator on the channel with PET-MAD, 10 runs (224 atoms): 457 to 1,661 s each on 16 vCPUs (AMD EPYC, Intel Xeon).", "r²SCAN relaxation of the stack in our DFT code, 10 runs (224 atoms): 122 to 315 s each on 16 vCPUs (AMD EPYC, Intel Xeon)."]}